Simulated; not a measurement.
{"formula": "Ba3FeGe5O14", "space_group": "C2", "property": "relaxed structure and formation energy", "method": {"name": "r²SCAN+U (U = 2.5 eV on Fe)", "program": "dft", "known_error": "On oxides and halides with a U in our tests, it missed measured formation enthalpies by 0.03 eV per atom and volumes by 1% on average. Its competing phases and elements may have used one too. Put on one zero, their energies agreed within 0.13 meV per atom in nine of ten, but about one magnetic run in fifty ended in another state."}, "notes": ["A learned potential took the relaxation's first steps, and DFT finished it. No distortion of lower symmetry was looked for, except any that an order of spins or orbitals brings, so the crystal may be unstable against one.", "The hull is built from a list of measured and predicted phases of these elements, in the same method. Most of those were relaxed by a learned potential and then loosely by DFT, which in a few left the potential's cell as it was.", "The energies of the metals with a U, and of O₂, F₂ and Cl₂, each have a shift that is fitted to measured formation enthalpies.", "A label such as Ba1 counts that element's sites, in the structure's order.", "The crystal's structure is within 0.1 Å of space group P321.", "The formation energy is relative to bcc Ba, Fe's fitted energy, diamond Ge and O₂'s fitted energy.", "Our list of phases has no other structure of this formula, so none was compared.", "In our tests on oxides, the gap in r²SCAN with a U missed measured ones by 0.5 eV on average, and was about as often too wide as too narrow.", "r²SCAN+U can choose the wrong magnetic order, or give one to a crystal that really has none.", "With a U, an order of the d orbitals can distort a crystal far more than it really does."], "caution": "Some of these results are doubtful; see the notes after them.", "structure": {"cell": {"a": 14.753, "b": 8.487, "c": 5.372, "beta": 90.23}, "sites": [["Ba", "2a", 0, 0, 0], ["Ba", "4c", 0.2061, 0.3806, 0.9998], ["Fe", "2a", 0, 0.5851, 0], ["Ge", "2b", 0, 0.3392, 0.5], ["Ge", "4c", 0.1251, 0.7109, 0.4986], ["Ge", "4c", 0.1664, 0.0871, 0.5052], ["O", "4c", 0.0558, 0.7566, 0.2519], ["O", "4c", 0.0578, 0.4178, 0.2527], ["O", "4c", 0.0797, 0.2006, 0.6489], ["O", "4c", 0.1141, 0.5817, 0.7412], ["O", "4c", 0.153, 0.8996, 0.6492], ["O", "4c", 0.1665, 0.0866, 0.1884], ["O", "4c", 0.2336, 0.661, 0.3494]], "relaxed_in": "r²SCAN+U (U = 2.5 eV on Fe)", "before_relaxation": {"source": "a calculated one from the Materials Project", "space_group": "P321", "cell": {"a": 8.608, "c": 5.406}, "sites": [["Ba", "3e", 0.415, 0, 0], ["Fe", "1a", 0, 0, 0], ["Ge", "2d", "1/3", "2/3", 0.5045], ["Ge", "3f", 0.7527, 0, 0.5], ["O", "2d", "1/3", "2/3", 0.1864], ["O", "6g", 0.1122, 0.2284, 0.2507], ["O", "6g", 0.1606, 0.6948, 0.6516]]}}, "values": {"formation_energy_eV_per_atom": -2.329, "energy_above_hull_meV_per_atom": 11, "band_gap_eV": 1.4, "gap_is_direct": true, "least_direct_gap_eV": 1.4, "density_g_per_cm3": 5.21, "volume_Å3_per_atom": 14.62, "magnetic_order": "ferromagnetic", "kind_of_order_is_decided_in_this_method": false, "net_moment_μB_per_formula_unit": 4.0, "dimensions_of_bonding": 3, "is_polar": false, "nearest_neighbours_Å": {"Ge–O": 1.7, "Fe–O": 2.14, "Ba–O": 2.58}, "neighbours": {"Ba1 and Ba2": "8 O at 2.58 to 3.07 Å", "Fe": "6 O (2 at 2.14, 2 at 2.15 and 2 at 2.19 Å) [FeO₆ octahedron, angles 84 to 97°]", "Ge1, Ge2 and Ge3": "4 O at 1.70 to 1.84 Å [GeO₄ tetrahedron, angles 101 to 134°]", "O1, O2 and O4": "1 Ge at 1.71 to 1.72 Å, 1 Fe at 2.14 to 2.19 Å (Ge–O–Fe 123 to 124°) and 1 Ba at 2.58 to 2.60 Å", "O3, O5 and O7": "2 Ge at 1.78 to 1.84 Å (128° apart) and 2 Ba at 2.79 to 3.07 Å", "O6": "1 Ge at 1.70 Å and 3 Ba (1 at 2.75 and 2 at 2.76 Å)"}, "shortest_distances_of_other_pairs_Å": {"Ge–Ge": 3.25, "Fe–Ge": 3.4, "Ba–Fe": 3.5, "Ba–Ge": 3.69}, "lowest_mixture_of_other_formulas": [{"formula": "Ba2FeGe2O7", "space_group": "P-42_1m", "share_of_atoms": 0.522, "formation_energy_eV_per_atom": -2.419, "structure_is_from": "the Materials Project"}, {"formula": "BaGe4O9", "space_group": "P321", "share_of_atoms": 0.406, "formation_energy_eV_per_atom": -2.192, "structure_is_from": "the Materials Project"}, {"formula": "BaGeO3", "space_group": "C2/c", "share_of_atoms": 0.072, "formation_energy_eV_per_atom": -2.59, "structure_is_from": "OQMD"}], "energy_above_that_mixture_meV_per_atom": 11}, "notes_on_the_results": {"notes": ["Another state ties with parallel spins, which are shown by convention.", "The lowest orders that were compared lie within 1 meV per magnetic atom of each other, so in this method the crystal would order only below about 10 K, if at all, unless other pairs of spins couple more strongly.", "The crystal's relaxation began in space group P321 with 23 atoms in the primitive cell, and didn't keep that symmetry.", "Through its 8 O, each Ba shares edges with 4 Ba, 1 Fe and 2 Ge, and corners with 8 Ge. Through its 6 O, Fe shares edges with 3 Ba, and corners with 6 Ge. Through their 4 O, Ge1 and Ge2 each share corners with 6 Ba, 2 Fe and 2 Ge (Ge–O–Ge 128°). Through its 4 O, Ge3 shares edges with 3 Ba, and corners with 3 Ba and 3 Ge (Ge–O–Ge 128°).", "The magnetic order is undecided, since the lowest states are too close to rank with confidence.", "The gap depends on the order: in r²SCAN+U and on the same k-points, another state, with opposed spins and no net moment, has a gap that is 0.07 eV wider.", "Occupations of the d shells' natural orbitals, out of 1 for each spin, with U = 2.5 eV on Fe: Fe, majority 1.00 × 3, 0.99 × 2 and minority 0.98, 0.11, 0.09, 0.03, 0.02.", "The electrons with a U may settle in several states, and this is the lowest that a search found in this cell. The orbitals with a U have less symmetry than the starting structure, and the atoms were free to follow.", "The band gap is direct, at Γ. Both edges of the gap belong to the minority spin."]}, "run_times": {"relaxation_and_ground_state": ["The learned potential PET-OMat, first guess at the structure, which DFT may not use (23 atoms): 11 s on 4 vCPUs (AMD EPYC).", "r²SCAN+U single point (23 atoms, 36 k-points, spin-polarised): 77 s on 4 vCPUs (AMD EPYC).", "r²SCAN+U search for the lowest filling of the orbitals, 3 runs (23 atoms, 9 k-points, spin-polarised, light settings): 31 s to 2.5 min each on 4 vCPUs (AMD EPYC), summing to 4.4 min.", "r²SCAN+U single point, 12 runs (23 atoms): from 23 s (32 k-points, light settings) to 1.7 min (32 k-points, spin-polarised) on 4 vCPUs (AMD EPYC), summing to 11 min.", "r²SCAN+U single point, 8 runs (spin-polarised, light settings): from 13 s (23 atoms, 48 k-points) to 28 s (46 atoms, 24 k-points) on 16 vCPUs (AMD EPYC), summing to 2.6 min.", "r²SCAN+U relaxation, 6 runs (spin-polarised): from 26 s (23 atoms, 32 k-points, 4 steps) to 2.6 min (46 atoms, 64 k-points, 2 steps) on 16 vCPUs (AMD EPYC), summing to 6.4 min.", "r²SCAN+U single point with band energies, 2 runs (23 atoms, 128 k-points, spin-polarised): 45 s (bands at 5 k-points) and 59 s (bands at 77 k-points) on 16 vCPUs (AMD EPYC).", "Together these used 4.0 vCPU-hours."]}}